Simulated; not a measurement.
{"formula": "BaV8O21", "space_group": "P-1", "property": "doping limits", "method": {"name": "r²SCAN supercells of the charged native defects, at one k-point, corrected for their size, and set against HSE06's band edges", "program": "VASP 6.6.1, with our DFT code for the band edges and the permittivity, and pydefect 0.10.1 for the correction", "known_error": "Where two crystals' limits differed by 0.75 eV or more, the one with the lower value had reached the higher measured carrier density in 26 of 26 p-type pairs, mostly against three oxides, and 36 of 47 n-type ones, and in wide gaps the limits can be too hopeful by 0.7 eV or more."}, "notes": ["The limits are from vacancies of Ba, V and O; interstitial Ba, V and O; the antisites O on Ba, O on V, Ba on O, V on O and V on Ba. Of the sites of V and O, only three each were calculated. Net charges are in brackets, with any spin. With its electrons paired, each is taken at its usual charges, or, if it has none, at growing charges of both signs, up to one that is too great for it, and beyond 4 only as far as its ions' full charges lead. Unpaired electrons are tried where one of those states has a level for them. A listed state needn't be the defect's stable one anywhere in the gap, and at a high charge may include carriers that the host traps beside it. The supercell has 120 atoms, and its images lie 9.2 Å apart. There, at one mean-value k-point, away from Γ, VASP relaxed 118 defect structures with PBEsol, and then, with r²SCAN, each defect's best at each charge that it held. A relaxation stops, often at its first step in the second functional, once it is predicted to gain under 4 meV more in the first or 8 meV in the second, and that gain is counted. One that runs out of steps may have up to 50 meV left. The size correction (after Kumagai and Oba) uses a static permittivity of 13 to 31 by axis.", "A limit is the Fermi level at which the first of these native defects costs nothing, and says nothing of whether a dopant dissolves or is shallow.", "But for a few atoms, the crystal's cell is nearly 2 copies of a smaller one. The smaller cell's bands and phonon branches are folded into this one's zone, so a gap may be direct, or a state or mode lie at Γ, only by that folding.", "The remaining notes are on the crystal's structure and ground state.", "The gap in r²SCAN is typically 20 to 30% too narrow, by our tests."], "caution": "Some of these results are doubtful; see the notes after them.", "structure": {"cell": {"a": 7.108, "b": 7.745, "c": 14.863, "alpha": 89.04, "beta": 89.86, "gamma": 76.87}, "sites": [["Ba", "2i", 0.2364, 0.053, 0.689], ["V", "2i", 0.0445, 0.8197, 0.9249], ["V", "2i", 0.083, 0.6637, 0.5214], ["V", "2i", 0.0712, 0.6195, 0.7293], ["V", "2i", 0.1568, 0.3772, 0.9275], ["V", "2i", 0.3426, 0.625, 0.0725], ["V", "2i", 0.4306, 0.3813, 0.269], ["V", "2i", 0.4117, 0.3397, 0.4762], ["V", "2i", 0.4553, 0.1803, 0.0753], ["O", "1a", 0, 0, 0], ["O", "1d", 0.5, 0, 0], ["O", "2i", 0.0249, 0.9098, 0.8264], ["O", "2i", 0.0319, 0.8154, 0.4455], ["O", "2i", 0.0639, 0.7698, 0.6242], ["O", "2i", 0.0959, 0.6111, 0.0335], ["O", "2i", 0.1071, 0.5716, 0.8587], ["O", "2i", 0.1423, 0.4236, 0.4667], ["O", "2i", 0.1325, 0.4251, 0.6878], ["O", "2i", 0.1727, 0.3335, 0.2611], ["O", "2i", 0.1913, 0.2344, 0.0492], ["O", "2i", 0.1931, 0.2236, 0.8555], ["O", "2i", 0.303, 0.7777, 0.1427], ["O", "2i", 0.3086, 0.765, 0.9514], ["O", "2i", 0.321, 0.6861, 0.7428], ["O", "2i", 0.3526, 0.5862, 0.523], ["O", "2i", 0.3907, 0.5706, 0.3123], ["O", "2i", 0.3927, 0.4274, 0.1408], ["O", "2i", 0.4026, 0.3872, 0.9652], ["O", "2i", 0.4324, 0.191, 0.5536], ["O", "2i", 0.4489, 0.2289, 0.3752], ["O", "2i", 0.4837, 0.0892, 0.1734]], "relaxed_in": "r²SCAN", "starting_structure": "a calculated one from the Materials Project"}, "values": {"host_band_gap_eV": 2.41, "p_type_limit_above_valence_band_eV": 2.16, "n_type_limit_below_conduction_band_eV": null, "growth_for_these_limits": "the best for each doping"}, "ground_state": {"method": "r²SCAN", "program": "our DFT code", "energy_above_hull_meV_per_atom": 9, "magnetic_order": "none"}, "notes_on_the_results": {"notes": ["Aligned by the mean electrostatic potential, HSE06's valence-band top lies 0.59 eV below r²SCAN's, and its conduction-band bottom 0.46 eV above r²SCAN's, whose gap is 1.37 eV with the supercell's settings. HSE06 can make a gap this wide too narrow, and both limits too hopeful. In our tests the limits were up to 0.7 eV too hopeful in main-group oxides and nitrides, and the gaps fell shortest in salts, while those of titanates and a tantalate were about right. The chemical potentials are bounded by the crystal's competing phases, calculated in our DFT code with r²SCAN at 0 K, and by O₂ at 1000 K and 1 bar, with free energies from CODATA and the NIST-JANAF tables. Any lower form of its own formula is ignored. These energies put the crystal 9 meV per atom above its competing phases of other formulas, which is within the functional's error, so it is taken as level with them, which narrows the chemical potentials' range or fixes them.", "p-type limit: 2.16 eV, counted from the valence-band top into the gap. With the Fermi level there, interstitial Ba (2+) costs nothing. This is with chemical potentials, counted from the elements at 0 K, of −7.14 eV for Ba, −5.92 eV for V and −1.10 eV for O, in equilibrium with O₂ gas at 1000 K and 1 bar, solid BaV₂O₆ from the Materials Project and solid V₂O₅ from our own calculations. The limit depends on how stable solid V₂O₅ really is, for which only a predicted structure was used.", "In that growth, with the Fermi level at the valence-band top, the formation energies, in the order in which the donors would pin it, are −4.31 eV for interstitial Ba (2+), −7.34 eV for Ba on O (4+), −3.46 eV for the O vacancy (2+), −5.27 eV for interstitial V (4+, spin 1/2), −6.46 eV for interstitial V (5+), −8.97 eV for V on O (7+), −3.63 eV for V on Ba (3+), −6.54 eV for V on O (6+, spin 1/2), −4.68 eV for V on O (5+, spin 1), 2.41 eV for O on Ba (3+, spin 1/2), 3.11 eV for O on Ba (2+, spin 1), 6.00 eV for O on V (2+, spin 3/2), 3.97 eV for O on Ba (+, spin 1/2) and 8.98 eV for O on V (+). For a lower form of interstitial V (5+) there is only a rough estimate from PBEsol, by which it would pin the Fermi level later. Interstitial Ba (2+) has 9 O at 2.78 to 2.87 Å.", "n-type limit: not settled, since a calculation gave no energy for the V vacancy (5−) and interstitial O (2−), which might pin first. The structures that did settle put it at −0.81 eV or more, counted from the conduction-band bottom into the gap. Only with the Fermi level at that value would the Ba vacancy (2−) cost nothing. This is with chemical potentials, counted from the elements at 0 K, of −7.06 eV for Ba, −5.72 eV for V and −1.18 eV for O, in equilibrium with solid BaV₂O₆ from the Materials Project, solid V₂O₅ from our own calculations and solid BaV₃O₈ from the Materials Project. The limit depends on how stable solid V₂O₅ really is, for which only a predicted structure was used.", "In that growth, with the Fermi level at the conduction-band bottom, the formation energies, in the order in which the acceptors would pin it, are 1.62 eV for the Ba vacancy (2−), 5.84 eV for O on V (3−), 4.68 eV for O on Ba (2−), 5.38 eV for O on V (2−, spin 1/2), 4.92 eV for O on Ba (−, spin 1/2) and 6.76 eV for O on V (−). Where a defect costs more at a greater charge, by these energies it never takes that charge with the Fermi level in the gap. For O on V (5−) there is only a rough estimate from PBEsol, by which it would pin the Fermi level later. Around the Ba vacancy (2−), its 9 nearest O (at first 2.78 to 2.92 Å away) move about 0.05 Å outwards.", "O on Ba (4+), O on V (3+) and the Ba vacancy (−) are left out, since each doesn't hold that charge here, and takes electrons from the valence band or from distant atoms. Ba on O (2+), V on O (+), V on O (3+), O on Ba (4−), O on Ba (3−), O on V (7−), O on V (4−), O on V (6−), Ba on O (2−), Ba on O (−) and V on O (−) are left out, since each doesn't hold that charge here, and gives electrons to the conduction band or to distant atoms. Whether a defect holds a charge was tested only in PBEsol or r²SCAN, so a state that is left out might be held with the Fermi level between r²SCAN's band edge and HSE06's. A hole or an electron in a wide orbital that is made of a band's own states is taken to move with that band's edge from r²SCAN to HSE06. The formation energies above include that change, which is 1.18 eV for O on V (+) and 0.46 eV for V on O (5+, spin 1)."]}, "run_times": {"this_property": ["Our DFT code, r²SCAN single point (60 atoms, 18 k-points): 47 s on 4 vCPUs (Intel Xeon 6975P-C).", "Our DFT code, HSE06 single point (60 atoms, 12 k-points): 5.7 min on 32 vCPUs (Intel Xeon).", "Our DFT code, r²SCAN single point with band energies (60 atoms, 24 k-points, bands at 4 k-points): 18 s on 16 vCPUs (AMD EPYC).", "Our DFT code, r²SCAN DFPT Γ-point phonons, permittivity and Born charges with their ground state (60 atoms, 32 k-points, further k-points of its own for the field's response): 32 min on 16 vCPUs (AMD EPYC).", "pydefect, finite-size charge corrections, 139 runs: 2 to 4 s each on 4 vCPUs, summing to 7.5 min.", "Its runs, timed or not, include those on the perfect crystal, and any on an element, but not those behind its hull of competing phases."]}}